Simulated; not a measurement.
{"formula": "PdCrTe4", "space_group": "C2/m", "property": "magnetic moments under pressure", "method": {"name": "r²SCAN+rVV10, from cells of slightly less and more volume with the shape and atoms relaxed, at 0 K", "program": "dft", "known_error": "In our tests of r²SCAN on three strongly magnetic metals, the net moment's fall with pressure was within 12% of the measured one in two of them, but three times too small in YFe₂, and in 29 crystals whose d ln m/d ln V was 1 or more, another meta-GGA found no magnetic order in half, and typically differed by a factor of two in the rest."}, "notes": ["Its molecules, chains or layers are only weakly bound to one another, so the modulus, and any slope per GPa, is rough.", "The values leave out spin–orbit coupling.", "The remaining notes are on the crystal's structure and ground state.", "r²SCAN+rVV10 can give a metal moments that are too large, or that the real one lacks, and can choose the wrong order."], "values": {"log_moment_slope_with_log_volume": 0.5, "hydrostatic_bulk_modulus_GPa": 40.2}, "structure": {"cell": {"a": 13.036, "b": 3.984, "c": 6.889, "beta": 121.29}, "sites": [["Pd", "2a", 0, 0, 0], ["Cr", "2d", 0, 0.5, 0.5], ["Te", "4i", 0.1269, 0, 0.459], ["Te", "4i", 0.3713, 0, 0.0409]], "relaxed_in": "r²SCAN+rVV10", "starting_structure": "a calculated one from the Alexandria database"}, "ground_state": {"method": "r²SCAN+rVV10", "program": "dft", "energy_above_hull_meV_per_atom": 23, "magnetic_order": "antiferromagnetic"}, "notes_on_the_results": {"notes": ["With 2% less and more volume (steps of 0.02 in ln V), and the shape and atoms relaxed, in the same magnetic order, the pressure changes by +0.88 and −0.73 GPa, which is a bulk modulus of 40.2 GPa. Each 1% of volume changes a by 0.62%, b by 0.16% and c by 0.14%, and the angles too.", "The integral of the spin density's size, which is 0.67 μB per atom, changes by −1.04% when squeezed and by +0.95% when stretched, so d ln m/d ln V is 0.50."]}, "run_times": {"this_property": ["r²SCAN+rVV10 relaxation in a fixed cell, 9 runs (12 atoms, 320 k-points, spin-polarised): from 60 s (2 steps) to 4.4 min (4 steps) on 16 vCPUs (Intel Xeon), summing to 17 min."]}}